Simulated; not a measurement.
{"formula": "CaO", "space_group": "Fm-3m", "property": "relaxed structure and ground state", "method": {"name": "LDA", "program": "dft", "in_general": "The crystal is relaxed with density functional theory in a plane-wave PAW code, using LDA, the local density approximation, with spin. DFT starts from a learned potential's guess (PET-MAD or PET-OMat) where that lies near the starting structure, and from the starting structure too where the guess goes far. A few collinear magnetic orders are tried wherever a moment survives, and the relaxation keeps the starting symmetry unless such an order lowers it. All this is at 0 K, for perfectly ordered crystals, without zero-point energy, spin–orbit coupling, a Hubbard U or long-range dispersion forces.", "caveats": ["Its PAW files were made for PBE, and in tests two programs' LDA formation energies typically differed by 0.01 eV per atom, and by 0.02 in oxides."]}, "structure": {"cell": {"a": 4.708}, "sites": [["Ca", "4a", 0, 0, 0], ["O", "4b", 0.5, 0.5, 0.5]], "relaxed_in": "LDA", "starting_structure": "a measured one from the Crystallography Open Database", "before_relaxation": {"space_group": "Fm-3m", "cell": {"a": 4.811}, "sites": [["Ca", "4a", 0, 0, 0], ["O", "4b", 0.5, 0.5, 0.5]]}}, "values": {"volume_Å3_per_atom": 13.04, "density_g_per_cm3": 3.57, "formation_energy_eV_per_atom": -3.341, "band_gap_eV": 3.45, "least_direct_gap_eV": 3.81, "magnetic_order": "none"}, "measured": ["Measured at 300 K: a = 4.811 Å (Fiquet et al., Physics and Chemistry of Minerals, 1999; COD 9006712). The relaxed volume is 6.3% smaller."], "notes_on_the_results": {"notes": ["Relaxed CaO: space group Fm-3m, 2 atoms in the primitive cell, 13.04 Å³ per atom, 3.57 g/cm³", "Neighbours: Ca has 6 O at 2.35 Å [CaO₆ octahedron]. O has 6 Ca at 2.35 Å. The shortest Ca–Ca distance is 3.33 Å.", "Formation energy: −3.341 eV per atom, from fcc Ca (space group Fm-3m) and O₂ molecules.", "Magnetism: no moments survive from a start with parallel spins.", "Band gap (LDA): 3.45 eV, indirect, from Γ to X. The least direct gap is 3.81 eV, at X."]}, "run_times": {"this_calculation": ["LDA single point, 2 runs (2 atoms): 1 s (7×7×7 k-mesh, spin-polarised) and 1 s (11×11×11 k-mesh) on 4 vCPUs (Intel Xeon).", "LDA relaxation (2 atoms, 7×7×7 k-mesh, 4 steps): 1 s on 4 vCPUs (Intel Xeon).", "LDA single point with band energies, 2 runs (2 atoms, 7×7×7 k-mesh): 1 s (bands at 84 k-points) and 3 s (bands at 6 k-points) on 4 vCPUs (Intel Xeon).", "Together these used 28 vCPU-seconds."]}}